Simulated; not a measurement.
{"formula": "Tl2AgSbBr6", "space_group": "P2_1/c", "property": "electric field gradients and quadrupole couplings", "method": {"name": "r²SCAN+rVV10", "program": "dft", "known_error": "In our tests on 74 crystals, 83 quadrupole couplings of various elements lay typically 10% from the measured ones, and within 25% four times in five, though small ones can be far off."}, "notes": ["The gradients are for atoms at rest. Vzz is the tensor's principal value of largest size. A coupling is the size of eQVzz/h, for the isotope's tabulated quadrupole moment Q (Stone, IAEA, INDC(NDS)-0833, 2021). A site's number counts its element's sites in the structure's order.", "Spin–orbit coupling is left out, which can move the gradients at and beside Tl and Sb. In our tests it moved some heavy elements' by next to nothing, and Bi's in Bi₂Se₃ by over half.", "We haven't compared a gradient at Tl with measurement, so the known error doesn't cover it.", "The remaining notes are on the crystal's structure and ground state.", "r²SCAN+rVV10 puts Cu's and Ag's filled d levels too high, so such a compound's gap is typically 1 to 2 eV too narrow, and can close."], "values": {"sites": {"Tl": {"Vzz_1e21_V_per_m2": -3.61, "asymmetry": 0.18}, "Ag": {"Vzz_1e21_V_per_m2": 1.29, "asymmetry": 0.69}, "Sb": {"Vzz_1e21_V_per_m2": 0.88, "asymmetry": 0.28, "isotope": "121Sb", "quadrupole_coupling_size_MHz": 11.6, "highest_NQR_line_MHz": 3.42}, "Br1": {"Vzz_1e21_V_per_m2": 24.5, "asymmetry": 0.09, "Vzz_axis": "towards a neighbouring Sb", "isotope": "79Br", "quadrupole_coupling_size_MHz": 183, "highest_NQR_line_MHz": 91.4}, "Br2": {"Vzz_1e21_V_per_m2": 26.7, "asymmetry": 0.0, "Vzz_axis": "towards a neighbouring Sb", "isotope": "79Br", "quadrupole_coupling_size_MHz": 200, "highest_NQR_line_MHz": 99.8}, "Br3": {"Vzz_1e21_V_per_m2": 25.5, "asymmetry": 0.31, "Vzz_axis": "towards a neighbouring Sb", "isotope": "79Br", "quadrupole_coupling_size_MHz": 190, "highest_NQR_line_MHz": 96.8}}}, "structure": {"cell": {"a": 7.23, "b": 7.977, "c": 12.93, "beta": 123.03}, "sites": [["Tl", "4e", 0.209, 0.0937, 0.7498], ["Ag", "2a", 0, 0, 0], ["Sb", "2d", 0.5, 0, 0.5], ["Br", "4e", 0.1329, 0.1866, 0.4552], ["Br", "4e", 0.28, 0.6917, 0.4576], ["Br", "4e", 0.3473, 0.0119, 0.2488]], "relaxed_in": "r²SCAN+rVV10", "starting_structure": "a calculated one from the Alexandria database"}, "ground_state": {"method": "r²SCAN+rVV10", "program": "dft", "energy_above_hull_meV_per_atom": 4, "magnetic_order": "none"}, "notes_on_the_results": {"notes": ["By Löwdin's projections, Br1's p orbital along the axis of Vzz holds 1.66 electrons, and the two across it 1.86 each on average; Br2's p orbital along the axis of Vzz holds 1.64 electrons, and the two across it 1.87 each on average; Br3's p orbital along the axis of Vzz holds 1.65 electrons, and the two across it 1.86 each on average. These counts move charge from anions to cations, so they compare only between sites with like neighbours, and to about 0.03 electron. In our tests such counts followed large changes of a gradient, but not always those of about 10%."]}, "run_times": {"this_property": ["r²SCAN+rVV10 single point with electric field gradients (20 atoms, 72 k-points): 25 s on 16 vCPUs (Intel Xeon).", "r²SCAN+rVV10 single point (20 atoms, 72 k-points): 31 s on 16 vCPUs (Intel Xeon).", "Together these used 15 vCPU-minutes."]}}